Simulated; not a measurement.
{"formula": "VS2", "space_group": "C2/m", "property": "relaxed structure and formation energy", "method": {"name": "r²SCAN+rVV10", "program": "dft", "known_error": "On layered crystals in our tests, it missed measured formation enthalpies by 0.08 eV per atom and volumes by 1.9% on average. Its competing phases and elements may have used any of our builds. Put on one zero, their energies agreed within 0.13 meV per atom in nine of ten, but about one magnetic run in fifty ended in another state."}, "notes": ["A learned potential took the relaxation's first steps, and DFT finished it. No distortion of lower symmetry was looked for, except any that an order of spins or orbitals brings, so the crystal may be unstable against one.", "The hull is built from a list of measured and predicted phases of these elements, in the same method. Most of those were relaxed by a learned potential and then loosely by DFT, which in a few left the potential's cell as it was.", "In our tests the cohesive energies of 22 transition metals missed by 0.4 eV per atom on average, and a compound carries its elements' errors in proportion.", "A label such as S1 counts that element's sites, in the structure's order.", "The formation energy is relative to bcc V and orthorhombic S₈.", "r²SCAN+rVV10 can give a metal moments that are too large, or that the real one lacks, and can choose the wrong order."], "caution": "Some of these results are doubtful; see the notes after them.", "structure": {"cell": {"a": 12.029, "b": 3.243, "c": 5.632, "beta": 99}, "sites": [["V", "4i", 0.2498, 0, 0.2434], ["S", "4i", 0.1282, 0, 0.8761], ["S", "4i", 0.3685, 0, 0.6226]], "relaxed_in": "r²SCAN+rVV10", "before_relaxation": {"source": "a calculated one from the Materials Project", "space_group": "R-3m", "cell": {"a": 3.18, "c": 22.56}, "sites": [["V", "3a", 0, 0, 0], ["S", "6c", 0, 0, 0.3988]]}}, "values": {"formation_energy_eV_per_atom": -1.029, "energy_above_hull_meV_per_atom": 34, "cohesive_energy_eV_per_atom": 4.73, "band_gap_eV": 0.0, "states_at_fermi_level_per_eV_per_atom": 0.15, "unenhanced_sommerfeld_coefficient_mJ_per_K2_per_mol_of_atoms": 0.35, "density_g_per_cm3": 3.52, "volume_Å3_per_atom": 18.08, "magnetic_order": "ferromagnetic", "kind_of_order_is_decided_in_this_method": false, "net_moment_μB_per_formula_unit": 1.0, "dimensions_of_bonding": 2, "is_polar": false, "nearest_neighbours_Å": {"V–S": 2.34}, "neighbours": {"V": "6 S at 2.34 to 2.38 Å [VS₆ octahedron, angles 87 to 95°]", "S1": "3 V (1 at 2.34 and 2 at 2.35 Å)", "S2": "3 V (2 at 2.36 and 1 at 2.38 Å)"}, "shortest_distances_of_other_pairs_Å": {"V–V": 3.19}, "lowest_mixture_of_other_formulas": [{"formula": "V5S8", "space_group": "C2/m", "share_of_atoms": 0.722, "formation_energy_eV_per_atom": -1.218, "structure_is_from": "the Materials Project"}, {"formula": "VS4", "space_group": "C2/c", "share_of_atoms": 0.278, "formation_energy_eV_per_atom": -0.661, "structure_is_from": "the Materials Project"}], "energy_above_that_mixture_meV_per_atom": 34}, "notes_on_the_results": {"notes": ["The states at the Fermi level are averaged over about 0.1 eV. Its bands overlap so little that this average may be what gives it most of them, so they and the Sommerfeld coefficient are only rough.", "Opposed spins lay about as low or lower in the rougher runs, and that order may not have been relaxed in the structure by which parallel spins then gained, so the kind of order isn't decided.", "The crystal's relaxation began in space group R-3m with 3 atoms in the primitive cell, and didn't keep that symmetry.", "Through its 6 S, V shares edges with 6 V.", "The strongest bonds, judged by their lengths, form layers, and the shortest contact between those is S–S at 3.58 Å.", "Another structure of this formula, one from the Materials Project in space group P6_3/mmc, lies 20 meV per atom below the crystal. That structure has a formation energy of −1.050 eV per atom and 17.7 Å³ per atom, and is listed with 6 atoms in its primitive cell. On its own mesh of k-points, that structure's gap is 0.1 eV in r²SCAN+rVV10 (a full calculation may find another magnetic order, and a gap that differs by about 1 eV).", "It has no gap, as the valence and conduction bands overlap, by at least 0.13 eV.", "Its bands, in r²SCAN+rVV10, touch or overlap only slightly, and that functional can close a real gap."]}, "run_times": {"relaxation_and_ground_state": ["The learned potential PET-OMat, first guess at the structure, which DFT may not use (3 atoms): 11 s on 4 vCPUs (AMD EPYC).", "r²SCAN+rVV10 single point, 8 runs: from 5 s (3 atoms, 147 k-points, spin-polarised) to 9 s (3 atoms, 1,600 k-points, spin-polarised, light settings) on 4 vCPUs, summing to 54 s.", "r²SCAN+rVV10 single point, 9 runs (spin-polarised): from 6 s (6 atoms, 400 k-points, light settings) to 12 s (6 atoms, 900 k-points) on 16 vCPUs (AMD EPYC), summing to 78 s.", "r²SCAN+rVV10 relaxation, 10 runs (spin-polarised): from 5 s (3 atoms, 722 k-points, 2 steps) to 72 s (12 atoms, 1,200 k-points, 2 steps) on 16 vCPUs (AMD EPYC), summing to 4.7 min.", "r²SCAN+rVV10 single point with band energies, 3 runs (6 atoms, 900 k-points, spin-polarised): from 12 s (bands at 11 k-points) to 15 s (bands at 516 k-points) on 16 vCPUs (AMD EPYC), summing to 40 s.", "Together these used 1.8 vCPU-hours."]}}